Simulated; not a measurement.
{"material": "amorphous SiO₂/largely crystalline HfO₂ with an oxide layer of 50% Hg and 50% Ta", "family": "dipole layers between amorphous silica and largely crystalline hafnia", "design": {"dopant": "Hg", "codopant": "Ta", "share": 50}, "added_cations_1e14_per_cm2": {"Hg": 3.63, "Ta": 3.63}, "method": "Learned potentials made this structure. NEP89 quenched the two films, and PET-MAD relaxed them, and then, with every mass set to 25 u, melted the middle of the stack at 5000 K, held it at 3200 K for 4.5 ps, cooled it to 1400 K in 9 ps and then to 100 K, and relaxed it. r²SCAN at 500 eV (PAW, Γ point, dipole correction) then relaxed it for up to 12 steps, towards 0.12 eV/Å. Atoms tagged 0 stayed where the potentials put them, and those tagged 2 moved as one body. The undoped stacks' and crystalline oxides' values were calculated beforehand in the DFT code, with the same PAW files. A threshold shift is the vacuum step of a blank, which is the same stack with a layer of HfO₂, less this stack's.", "check_against_measurements": "This method missed its check: for six elements, differences between mean shifts were 0.32 V off, where 0.25 was allowed and predicting no change gives 0.44. That supports a large change's direction, and not its size. The other quantities are unchecked. No measured shift was compared for Hg.", "limits": "There is no silicon channel, gate metal or fixed charge, and the layer was put at the interface by hand. The potentials have no explicit long-range electrostatics. PET-MAD's energies favour large dipoles more than r²SCAN's do, so it probably exaggerates differences between layers. The slab's free faces can set its gap. The melt's height is fixed by an assumed volume for each oxide, which the added thickness mostly repeats.", "note": "This is one small glass. Its step scatters from glass to glass by 0.6 to 1.2 V, depending on the layer, so only the mean of many is a prediction. A state's shares are as the DFT code divides it among the atoms, and another division would give other shares.", "zero_of_the_shifts": "The blank only adds HfO₂ to HfO₂, which should shift nothing, yet its vacuum step lies 0.26 ± 0.05 V from that of the stack with no layer, for an unknown cause. So the zero of these shifts is unsure by about that much, and those from the blank were mostly more negative than the measured ones.", "left_out_of_the_mean_because": "the gap was under 0.2 eV", "r2SCAN": {"vacuum_step_hafnia_less_silica_eV": -1.749, "slab_gap_eV": 0.017, "highest_filled_state_shares": {"O": 0.95, "Si": 0.0, "Hf": 0.02, "Ta": 0.01, "Hg": 0.02}, "lowest_empty_state_shares": {"O": 0.89, "Si": 0.01, "Hf": 0.03, "Ta": 0.01, "Hg": 0.06}, "threshold_shift_V": 0.41, "largest_force_left_eV_per_angstrom": 0.106, "dopants": {"Hg": {"effective_coordination_number": 1.94, "oxygen_bond_angstrom": 2.101, "share_of_its_oxygens_on_Si": 0.25, "share_of_its_oxygens_on_Hf": 0.62}, "Ta": {"effective_coordination_number": 4.53, "oxygen_bond_angstrom": 1.917, "share_of_its_oxygens_on_Si": 0.11, "share_of_its_oxygens_on_Hf": 0.79}}, "Si_O_Si_bridges": 45, "oxygens_on_one_Si": 7, "O_O_bonds": 0}, "structure_from_the_learned_potentials": {"cell_angstrom": [10.5, 10.5, 30.0], "elements": "O Si O O O O Si O O O Si O O O Si O O Si O Si O Si O O O Si O Si Si O Si Si O O O O Si O O O O O Si O O O O O Si Si Si Si O O O O O O O O Si O O Si Si Si O O Si O Si O Hf O O O Hf Hf Hf O O O Hf Hf O O O Hf Hf O O Hf O O O O Hf O O Hf Hf Hf O O O O O O Hf O Hf O O O O O Hf O Hf Hf O Hf O Hf O O O O O O Hf O Hf O O O O O Hf Hf O O O O Ta O O O Ta Hg O O Hg Ta O Ta O O O O Hg O O O Hg O", "tags": "1010111101100101101110101000101111011100001000010010101001000001011011002222222111221221121211111221122211222111212121212121212122112212121112111111111111111111111111", "positions_angstrom": [[6.881, 0.345, 16.042], [9.276, 6.598, 8.999], [2.173, 10.491, 11.213], [2.996, 5.014, 5.282], [9.071, 2.612, 10.302], [8.479, 8.495, 12.052], [0.503, 5.224, 12.659], [10.231, 10.47, 12.12], [1.563, 6.036, 7.013], [8.618, 6.384, 10.417], [1.052, 0.867, 12.001], [9.256, 2.443, 7.567], [2.486, 1.594, 9.006], [1.155, 7.161, 20.091], [8.118, 1.306, 7.456], [7.809, 0.464, 11.291], [5.066, 7.768, 11.237], [5.619, 5.34, 8.553], [4.508, 1.026, 10.804], [3.175, 0.513, 10.042], [0.311, 3.73, 13.387], [3.418, 9.474, 7.536], [3.934, 3.494, 11.208], [8.483, 7.932, 8.481], [5.328, 2.099, 13.09], [4.455, 5.193, 5.985], [5.246, 6.572, 5.623], [1.819, 4.564, 6.349], [1.543, 2.899, 14.019], [4.248, 5.209, 7.643], [5.071, 2.376, 11.515], [0.044, 3.301, 10.377], [2.047, 5.415, 11.962], [10.419, 4.673, 11.143], [0.328, 7.123, 8.945], [7.035, 6.291, 12.34], [8.679, 10.065, 12.315], [9.578, 0.354, 15.97], [0.644, 3.569, 8.854], [4.739, 2.2, 7.699], [10.146, 8.079, 6.571], [4.772, 8.794, 6.96], [8.507, 6.871, 11.947], [6.522, 4.073, 8.034], [7.016, 1.912, 6.422], [3.622, 9.763, 9.139], [6.17, 6.789, 8.081], [6.514, 2.739, 10.872], [5.922, 2.996, 6.943], [5.887, 7.631, 6.707], [7.706, 1.782, 10.354], [8.675, 8.676, 7.055], [1.532, 1.336, 13.477], [8.685, 10.321, 7.104], [0.951, 2.203, 11.118], [0.257, 4.085, 6.246], [2.465, 3.141, 6.871], [9.747, 6.321, 12.812], [2.119, 8.528, 7.389], [7.323, 1.287, 8.87], [10.026, 3.853, 7.7], [3.101, 0.407, 6.803], [5.366, 3.873, 5.683], [5.588, 6.289, 11.565], [0.922, 7.451, 7.452], [8.188, 10.174, 15.397], [4.61, 5.519, 12.627], [9.201, 5.213, 8.1], [3.345, 4.545, 12.324], [5.573, 5.433, 10.155], [3.167, 1.871, 7.551], [7.318, 8.254, 6.217], [9.658, 2.396, 23.188], [8.303, 9.399, 24.649], [3.053, 5.895, 24.659], [8.303, 5.895, 24.65], [9.671, 5.894, 23.182], [7.002, 4.143, 24.288], [9.671, 9.396, 23.18], [3.843, 7.652, 18.834], [8.278, 8.582, 15.654], [1.19, 5.903, 14.226], [1.756, 7.645, 24.289], [7.008, 7.646, 24.28], [2.109, 1.981, 20.583], [8.245, 0.659, 22.698], [5.853, 2.397, 24.717], [0.46, 2.443, 19.694], [2.928, 7.771, 20.58], [2.995, 4.138, 22.708], [2.204, 0.316, 16.628], [1.748, 0.647, 24.296], [4.772, 9.77, 17.529], [4.382, 9.298, 21.053], [0.665, 9.071, 17.622], [2.95, 3.58, 13.557], [5.683, 8.715, 19.151], [0.601, 2.396, 24.718], [5.524, 4.143, 22.904], [5.776, 1.156, 17.588], [3.197, 3.994, 20.558], [4.419, 5.896, 23.186], [0.275, 4.143, 22.906], [5.863, 5.901, 24.708], [1.21, 4.322, 20.153], [6.014, 0.256, 19.647], [3.007, 7.648, 22.704], [5.523, 0.65, 22.904], [4.407, 2.397, 23.195], [6.987, 4.694, 19.38], [3.722, 0.725, 20.347], [3.837, 5.895, 21.02], [5.864, 9.394, 24.71], [7.685, 1.789, 18.326], [5.534, 7.647, 22.892], [6.493, 7.447, 20.463], [7.002, 0.648, 24.287], [9.932, 0.73, 19.02], [4.418, 9.397, 23.188], [2.839, 9.107, 17.561], [3.044, 2.398, 24.677], [0.174, 5.757, 19.168], [8.246, 4.136, 22.7], [8.38, 7.729, 20.494], [0.612, 5.899, 24.713], [2.738, 7.623, 16.159], [3.052, 9.398, 24.66], [4.452, 2.518, 21.128], [0.275, 0.65, 22.905], [2.994, 0.659, 22.709], [3.018, 2.748, 16.985], [2.482, 9.751, 19.512], [1.75, 4.143, 24.295], [8.295, 2.397, 24.668], [9.058, 9.523, 21.038], [0.286, 7.646, 22.895], [3.495, 4.133, 18.593], [8.258, 7.648, 22.695], [8.058, 0.714, 20.129], [7.96, 7.435, 17.217], [1.182, 2.172, 17.887], [0.611, 9.393, 24.711], [7.108, 2.418, 20.843], [9.358, 3.883, 18.964], [8.099, 3.954, 20.61], [0.839, 5.66, 17.302], [8.16, 10.471, 13.793], [5.962, 3.328, 17.273], [2.01, 5.937, 15.864], [4.519, 9.003, 12.752], [1.546, 2.899, 15.597], [3.959, 1.575, 18.546], [4.911, 5.567, 17.957], [0.375, 0.342, 17.315], [8.023, 5.47, 16.834], [7.775, 3.67, 17.418], [4.46, 1.761, 15.992], [9.498, 2.376, 21.08], [7.698, 9.009, 18.734], [9.249, 5.775, 21.018], [6.816, 2.611, 14.336], [8.216, 3.002, 15.731], [9.173, 6.994, 18.752], [3.382, 4.717, 16.113], [4.208, 0.246, 14.557], [6.048, 7.279, 17.578]]}, "structure_after_r2SCAN": {"cell_angstrom": [10.5, 10.5, 30.0], "elements": "O Si O O O O Si O O O Si O O O Si O O Si O Si O Si O O O Si O Si Si O Si Si O O O O Si O O O O O Si O O O O O Si Si Si Si O O O O O O O O Si O O Si Si Si O O Si O Si O Hf O O O Hf Hf Hf O O O Hf Hf O O O Hf Hf O O Hf O O O O Hf O O Hf Hf Hf O O O O O O Hf O Hf O O O O O Hf O Hf Hf O Hf O Hf O O O O O O Hf O Hf O O O O O Hf Hf O O O O Ta O O O Ta Hg O O Hg Ta O Ta O O O O Hg O O O Hg O", "tags": "1010111101100101101110101000101111011100001000010010101001000001011011002222222111221221121211111221122211222111212121212121212122112212121112111111111111111111111111", "positions_angstrom": [[6.619, 0.321, 16.118], [9.276, 6.598, 8.999], [2.046, 10.429, 11.149], [2.996, 5.014, 5.282], [8.947, 2.788, 10.3], [8.458, 8.489, 12.056], [0.467, 5.2, 12.746], [10.199, 10.438, 12.366], [1.563, 6.036, 7.013], [8.65, 6.364, 10.431], [0.999, 0.814, 12.017], [9.256, 2.443, 7.567], [2.486, 1.594, 9.006], [0.79, 7.089, 20.255], [8.118, 1.306, 7.456], [7.884, 0.53, 11.345], [5.033, 7.736, 11.268], [5.619, 5.34, 8.553], [4.396, 0.971, 10.908], [3.112, 0.484, 10.041], [0.298, 3.678, 13.408], [3.418, 9.474, 7.536], [3.853, 3.445, 11.343], [8.483, 7.932, 8.481], [5.283, 2.026, 13.164], [4.455, 5.193, 5.985], [5.246, 6.572, 5.623], [1.819, 4.564, 6.349], [1.534, 2.862, 14.062], [4.248, 5.209, 7.643], [4.998, 2.309, 11.591], [-0.005, 3.292, 10.356], [2.036, 5.434, 12.126], [10.535, 4.669, 11.161], [0.328, 7.123, 8.945], [7.02, 6.276, 12.34], [8.627, 10.053, 12.403], [9.286, 0.3, 16.098], [0.644, 3.569, 8.854], [4.739, 2.2, 7.699], [10.146, 8.079, 6.571], [4.772, 8.794, 6.96], [8.482, 6.864, 11.948], [6.522, 4.073, 8.034], [7.016, 1.912, 6.422], [3.622, 9.763, 9.139], [6.17, 6.789, 8.081], [6.41, 2.677, 10.897], [5.922, 2.996, 6.943], [5.887, 7.631, 6.707], [7.665, 1.81, 10.361], [8.675, 8.676, 7.055], [1.632, 1.353, 13.416], [8.685, 10.321, 7.104], [0.774, 2.103, 11.091], [0.257, 4.085, 6.246], [2.465, 3.141, 6.871], [9.694, 6.264, 12.831], [2.119, 8.528, 7.389], [7.323, 1.287, 8.87], [10.026, 3.853, 7.7], [3.101, 0.407, 6.803], [5.366, 3.873, 5.683], [5.574, 6.26, 11.572], [0.922, 7.451, 7.452], [7.92, 10.099, 15.489], [4.616, 5.502, 12.673], [9.201, 5.213, 8.1], [3.344, 4.528, 12.453], [5.538, 5.412, 10.164], [3.167, 1.871, 7.551], [7.318, 8.254, 6.217], [9.25, 2.32, 23.396], [7.895, 9.323, 24.856], [2.645, 5.819, 24.866], [7.895, 5.819, 24.858], [9.263, 5.818, 23.389], [6.594, 4.067, 24.495], [9.263, 9.321, 23.387], [3.466, 7.574, 19.026], [7.955, 8.524, 15.837], [1.057, 5.842, 14.347], [1.348, 7.569, 24.496], [6.6, 7.57, 24.487], [1.772, 1.893, 20.692], [7.837, 0.583, 22.906], [5.445, 2.322, 24.924], [0.103, 2.37, 19.85], [2.549, 7.671, 20.8], [2.587, 4.062, 22.915], [1.913, 0.32, 16.861], [1.34, 0.571, 24.503], [4.461, 9.709, 17.712], [3.999, 9.205, 21.251], [0.376, 9.017, 17.735], [2.939, 3.637, 13.74], [5.314, 8.642, 19.378], [0.193, 2.32, 24.926], [5.116, 4.067, 23.111], [5.505, 1.057, 17.717], [2.799, 3.915, 20.777], [4.011, 5.82, 23.394], [-0.133, 4.067, 23.113], [5.455, 5.825, 24.916], [0.844, 4.249, 20.308], [5.65, 0.179, 19.879], [2.599, 7.572, 22.912], [5.115, 0.574, 23.111], [3.998, 2.321, 23.403], [6.614, 4.563, 19.581], [3.425, 0.648, 20.546], [3.438, 5.821, 21.201], [5.456, 9.318, 24.917], [7.345, 1.703, 18.538], [5.126, 7.571, 23.1], [6.128, 7.366, 20.659], [6.594, 0.572, 24.495], [9.622, 0.636, 19.186], [4.01, 9.321, 23.395], [2.515, 9.052, 17.718], [2.636, 2.322, 24.884], [-0.192, 5.695, 19.322], [7.838, 4.061, 22.907], [8.011, 7.646, 20.703], [0.204, 5.823, 24.92], [2.467, 7.541, 16.341], [2.644, 9.323, 24.868], [4.074, 2.446, 21.329], [-0.133, 0.574, 23.112], [2.586, 0.583, 22.917], [2.707, 2.594, 17.153], [2.184, 9.694, 19.659], [1.342, 4.067, 24.502], [7.887, 2.322, 24.875], [8.673, 9.453, 21.228], [-0.123, 7.57, 23.103], [3.228, 3.984, 18.806], [7.85, 7.572, 22.902], [7.693, 0.63, 20.336], [7.581, 7.402, 17.417], [0.799, 2.17, 18.011], [0.203, 9.317, 24.919], [6.744, 2.333, 21.079], [8.994, 3.824, 19.134], [7.757, 3.88, 20.818], [0.504, 5.622, 17.455], [7.978, 10.349, 13.873], [5.647, 3.228, 17.425], [1.727, 5.875, 16.054], [4.446, 8.981, 12.767], [1.386, 2.774, 15.636], [3.67, 1.5, 18.71], [4.526, 5.507, 18.211], [0.042, 0.296, 17.477], [7.637, 5.424, 17.065], [7.458, 3.63, 17.612], [4.178, 1.647, 16.146], [9.126, 2.304, 21.245], [7.315, 8.948, 18.91], [8.863, 5.688, 21.208], [6.685, 2.592, 14.465], [7.98, 2.98, 15.95], [8.803, 6.929, 18.942], [3.069, 4.629, 16.373], [4.057, 0.178, 14.618], [5.675, 7.191, 17.804]]}, "run_times": ["melt and quench of 2 cells with the learned potential PET-MAD, 64 runs (166 atoms): 2,967 to 5,848 s each on 4 vCPUs (AMD EPYC, Intel Xeon).", "r²SCAN relaxation, 120 runs (166 atoms): 178 to 1,209 s each on 16 vCPUs (AMD EPYC, Intel Xeon).", "HSE06 single point, 3 runs (166 atoms): 631 to 930 s each on 16 vCPUs (AMD EPYC, Intel Xeon)."]}